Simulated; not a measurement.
{"subject": "A step of wet etching: the Si–Si bond of SiF₃–SiH₂PH₂, attacked in water by HF, with 3 further water molecules", "context": "The cluster is a free molecule that stands for one site of phosphorus-doped silicon, with no lattice to hold it. The etchant is met in dilute HF. Clusters and etchants are crossed systematically, so this needn't be a workable etch, and one step's rate isn't a film's etch rate.", "cluster_smiles": "F[Si:1](F)(F)[SiH2:2]P", "etchant_smiles": "[FH:3]", "numbered_atoms": "1 is the centre, 2 leaves it, and 3 or an atom like it attacks. Protons on N, O, S and halogens are free to move, so the names are of the starting forms.", "total_charge": 0, "method": {"search": "A learned potential (OrbMol-v2), with a correction for the solvent that we fitted to DFT, searched at random for the complexes, intermediates and saddles, with protons passing directly or by way of the other molecules. It kept only paths on which the named etchant breaks the named bond, though a water may bind the centre too, and which leave the cluster's other bonds whole. So an attack by another of the molecules, on another bond or on a capping group may be faster. Most of that search ran on a quicker network that we taught to copy the potential, which then refined the lowest. All structures are closed shells, so no path by way of radicals, or of the solid's own electrons and holes, was searched.", "structures_and_vibrations": "B3LYP-D4 in PySCF, in a C-PCM continuum of water with SMD's radii (but at least 2 Å for metals), then converged the lowest candidates, followed each saddle downhill to both its ends by relaxations in short steps, and gave the vibrations, by differences of its forces. Its basis is def2-SVP on H to F, and def2-TZVP on heavier atoms without the main groups' f functions, with diffuse functions on N, chalcogens and halogens. Every structure, vibration and energy here is from DFT or beyond. ", "energies": "Final energies are single points by PySCF, in the def2-TZVPD basis with density fitting, in SMD's continuum of water at 25 °C, with SMD18's radii for Br and I and at least 2 Å for each metal. Elements past Kr have def2's scalar-relativistic core potentials, and there is no other relativity, no spin–orbit coupling and no counterpoise correction. The second continuum is C-PCM, with 1.2 times the van der Waals radii (1.32 Å for H, and at least 2.4 Å for metals) and no surface tensions. The values in a vacuum are on the same structures. There most ions with two or more negative charges don't bind their last electrons, which only the basis holds in. CCSD(T) is a composite estimate of its basis limit in a vacuum, with ωB97M-V's solvation energy added: Hartree–Fock in quadruple zeta, MP2's correlation extrapolated from triple and quadruple zeta (both by PySCF), and Psi4's DLPNO-CCSD(T) less its local MP2 in triple zeta, with its normal cut-offs, but for a tight one on pairs and looser ones on triples. The bases are jun-cc-pV(n+d)Z for H, B to F and Al to Cl, cc-pwCVnZ for the d block, and aug-cc-pwCVnZ less its highest diffuse shell for the heavier p block, with core potentials from Cu on. The d block's outer cores and the heavier p block's d shells are correlated, and other cores are frozen. On 14 small reactions of ours, the local approximation was 0.014 eV (0.6% of their mean size) from canonical CCSD(T) on average, and at most 0.04 eV (3%), and bound every complex a little too weakly.", "charges_and_bond_orders": "Charges, Wiberg's bond orders (both in intrinsic atomic orbitals) and frontier levels are ωB97M-V's in SMD. Atoms are numbered by their lines in that point's own structure, and angles are in degrees.", "free_energies": "A free energy adds to each method's energy the zero-point and thermal terms of a rigid rotor and harmonic oscillator, with Grimme's free-rotor entropy for soft modes, at 1 mol/L. Each state is the lowest arrangement that was found for it, with no symmetry number or entropy of conformers, so values are for one bond. Changes of conformer and of hydrogen bonds, the moves of protons away from an intermediate's centre or within the reactants' and products' complexes, and a metal's uptake of water are all taken to be fast.", "barriers_and_rates": "The barrier is the largest rise in free energy along the path, from the separate reactants, their complex, or any intermediate that is reached before that rise's top. B3LYP-D4, with estimated thermal terms, judges which minima off the path are so reached. But where such a minimum seemed deep enough to raise the barrier, and its way in lay within about 30 kJ/mol of that top, ωB97M-V at 25 °C settles it for all methods. Every method's barrier is along the path that is lowest by ωB97M-V, which needn't be its own lowest. Rates are Eyring's, with no tunnelling or recrossing. The continuum is that of pure water at 25 °C at every temperature, which is a rough stand-in for a hot or concentrated bath, and its own entropy is counted in the energy. Bringing molecules together costs a gas's entropy here, so a barrier from the separate reactants probably grows too fast with temperature, by roughly 15 kJ/mol in 100 K, and these rates give no reliable activation energy."}, "known_errors": "These calculations missed their check against measurements, in every method. On 31 measured rates of molecules in water, ωB97M-V's barriers are 13 kJ/mol (17%) off on average, which is over a hundredfold in rate. It orders 49 of 53 clearly different pairs of molecules' rates rightly, but its differences are about as far off as the measured ones are large. Against 19 etch rates of Si, Ge and their compounds, each taken as one site's barrier, it's 27 kJ/mol (30%) off, and orders only 16 of 21 clear pairs rightly, so it doesn't predict selectivities. Its 22 activation energies are 30 kJ/mol (51%) too low on average. No molecule tested an oxidation, fluoride's attack on Si, or any bond of Si or Ge but Si–O, and nothing tested HfO₂, ZrO₂, a low-k film or any III–V compound but AlN. For Si–Si and Si–H bonds, ωB97M-V's barriers are 4 kJ/mol (5%) off on average against five etch rates of silicon, in baths with no oxidant. In our own tests, three new searches in place of the one, with an earlier and less thorough way of following them up, moved 102 barriers by 4 kJ/mol (6%) on average, 13 of them by over 10, and by at most 26. Converging and vibrating the structures again in a triple-zeta basis on every atom moved 21 smaller cases' barriers by 1.2 kJ/mol (1.4%) on average, and by at most 4. The forces leave out the grid's response. Adding it, on a finer grid, moved 34 structures' free energies by 0.3 kJ/mol on average (0.4% of a typical barrier), and by at most 3.", "separate_reactants": {"about": "The zero of every level is the cluster alone at 1 mol/L, and the etchant together with its waters at 1 mol/L, each in the continuum.", "cluster": {"centre": "Si2", "centre's_charge": 1.68, "centre's_neighbours": [{"atoms": "Si2–Si5", "group": "SiH₂(P), which leaves", "length_ang": 2.33, "bond_order": 0.91, "charge": 0.33}, {"atoms": "Si2–F1", "group": "F", "length_ang": 1.605, "bond_order": 0.64, "charge": -0.58, "hydrogen_bonds_accepted": 0, "angle_from_the_leaving_atom": 113}, {"atoms": "Si2–F3", "group": "F", "length_ang": 1.604, "bond_order": 0.64, "charge": -0.58, "hydrogen_bonds_accepted": 0, "angle_from_the_leaving_atom": 113}, {"atoms": "Si2–F4", "group": "F", "length_ang": 1.605, "bond_order": 0.65, "charge": -0.57, "hydrogen_bonds_accepted": 0, "angle_from_the_leaving_atom": 116}], "highest_filled_eV": -9.61, "lowest_empty_eV": 0.805}, "etchant_with_its_waters": {"molecules": "HF + 3 H₂O", "highest_filled_eV": -11.694}}, "mechanism": "associative: the centre takes a new group, and the bond breaks afterwards", "lowest_path_found": [{"point": "the reactants' complex", "molecules": "Si₂H₄PF₃ + HF + 3 H₂O", "free_energy_at_25_C_kJ_per_mol": {"ωB97M-V": 29.0, "PBE0-D3(BJ)": 32.2, "r²SCAN-D4": 28.3, "LC-ωPBE-D3(BJ)": 31.5, "CCSD(T)": 34.0, "ωB97M-V in C-PCM": 33.6}, "energy_without_thermal_terms_by_ωB97M-V_kJ_per_mol": -25.6, "centre": "Si2", "centre's_charge": 1.65, "centre's_neighbours": [{"atoms": "Si2–Si5", "group": "SiH₂(P), which leaves", "length_ang": 2.326, "bond_order": 0.91, "charge": 0.33}, {"atoms": "Si2–F1", "group": "F", "length_ang": 1.607, "bond_order": 0.64, "charge": -0.57, "hydrogen_bonds_accepted": 0, "angle_from_the_leaving_atom": 119}, {"atoms": "Si2–F3", "group": "F", "length_ang": 1.606, "bond_order": 0.64, "charge": -0.58, "hydrogen_bonds_accepted": 0, "angle_from_the_leaving_atom": 118}, {"atoms": "Si2–F4", "group": "F", "length_ang": 1.622, "bond_order": 0.61, "charge": -0.59, "hydrogen_bonds_accepted": 0, "angle_from_the_leaving_atom": 107}]}, {"point": "saddle 1", "what": "Between the two ends of its descents, Si2–F7 forms, Si2–O9 forms and H15 moves from F7 to O8.", "unstable_mode_per_cm": "171i", "that_mode_mostly_changes": ["Si2–F7", "O8–H15", "F7–H15"], "free_energy_at_25_C_kJ_per_mol": {"ωB97M-V": 48.2, "PBE0-D3(BJ)": 57.5, "r²SCAN-D4": 45.7, "LC-ωPBE-D3(BJ)": 51.9, "CCSD(T)": 63.6, "ωB97M-V in C-PCM": 59.0}, "energy_without_thermal_terms_by_ωB97M-V_kJ_per_mol": -9.2, "centre": "Si2", "centre's_charge": 1.63, "centre's_neighbours": [{"atoms": "Si2–Si5", "group": "SiH₂(P), which leaves", "length_ang": 2.351, "bond_order": 0.87, "charge": 0.3}, {"atoms": "Si2–F1", "group": "F", "length_ang": 1.673, "bond_order": 0.54, "charge": -0.63, "hydrogen_bonds_accepted": 0, "angle_from_the_leaving_atom": 94}, {"atoms": "Si2–F3", "group": "F", "length_ang": 1.651, "bond_order": 0.56, "charge": -0.62, "hydrogen_bonds_accepted": 0, "angle_from_the_leaving_atom": 104}, {"atoms": "Si2–F4", "group": "F", "length_ang": 1.65, "bond_order": 0.57, "charge": -0.61, "hydrogen_bonds_accepted": 0, "angle_from_the_leaving_atom": 158}, {"atoms": "Si2–F7", "group": "FH", "length_ang": 2.243, "bond_order": 0.18, "charge": -0.55, "hydrogen_bonds_accepted": 0, "angle_from_the_leaving_atom": 79}, {"atoms": "Si2–O9", "group": "OH₂", "length_ang": 2.016, "bond_order": 0.34, "charge": -0.7, "hydrogen_bonds_accepted": 0, "angle_from_the_leaving_atom": 89}], "other_changing_bonds": [{"atoms": "F7–H15", "length_ang": 1.114, "bond_order": 0.43}, {"atoms": "O8–H15", "length_ang": 1.239, "bond_order": 0.39}]}, {"point": "intermediate 1", "what": "an adduct", "molecules": "Si₂H₆POF₄⁻ + H₃O⁺ + H₂O", "free_energy_at_25_C_kJ_per_mol": {"ωB97M-V": 34.6, "PBE0-D3(BJ)": 42.1, "r²SCAN-D4": 31.2, "LC-ωPBE-D3(BJ)": 34.3, "CCSD(T)": 49.5, "ωB97M-V in C-PCM": 50.5}, "energy_without_thermal_terms_by_ωB97M-V_kJ_per_mol": -29.3, "centre": "Si2", "centre's_charge": 1.68, "centre's_neighbours": [{"atoms": "Si2–Si5", "group": "SiH₂(P), which leaves", "length_ang": 2.366, "bond_order": 0.83, "charge": 0.25}, {"atoms": "Si2–F1", "group": "F", "length_ang": 1.692, "bond_order": 0.51, "charge": -0.64, "hydrogen_bonds_accepted": 0, "angle_from_the_leaving_atom": 97}, {"atoms": "Si2–F3", "group": "F", "length_ang": 1.695, "bond_order": 0.51, "charge": -0.64, "hydrogen_bonds_accepted": 0, "angle_from_the_leaving_atom": 98}, {"atoms": "Si2–F4", "group": "F", "length_ang": 1.695, "bond_order": 0.51, "charge": -0.64, "hydrogen_bonds_accepted": 0, "angle_from_the_leaving_atom": 96}, {"atoms": "Si2–F7", "group": "F", "length_ang": 1.758, "bond_order": 0.44, "charge": -0.59, "hydrogen_bonds_accepted": 1, "angle_from_the_leaving_atom": 94}, {"atoms": "Si2–O9", "group": "OH₂", "length_ang": 2.025, "bond_order": 0.32, "charge": -0.67, "hydrogen_bonds_accepted": 0, "angle_from_the_leaving_atom": 178}]}, {"point": "saddle 2", "what": "Between the two ends of its descents, Si2–Si5 breaks and H18 moves from O8 to Si5.", "unstable_mode_per_cm": "162i", "that_mode_mostly_changes": ["Si5–H18", "Si2–Si5", "O8–H18"], "free_energy_at_25_C_kJ_per_mol": {"ωB97M-V": 104.8, "PBE0-D3(BJ)": 111.3, "r²SCAN-D4": 93.1, "LC-ωPBE-D3(BJ)": 120.1, "CCSD(T)": 119.8, "ωB97M-V in C-PCM": 124.9}, "energy_without_thermal_terms_by_ωB97M-V_kJ_per_mol": 41.4, "centre": "Si2", "centre's_charge": 1.99, "centre's_neighbours": [{"atoms": "Si2–Si5", "group": "SiH₂(P), which leaves", "length_ang": 3.101, "bond_order": 0.22, "charge": -0.05}, {"atoms": "Si2–F1", "group": "F", "length_ang": 1.647, "bond_order": 0.58, "charge": -0.61, "hydrogen_bonds_accepted": 0, "angle_from_the_leaving_atom": 81}, {"atoms": "Si2–F3", "group": "F", "length_ang": 1.632, "bond_order": 0.58, "charge": -0.61, "hydrogen_bonds_accepted": 0, "angle_from_the_leaving_atom": 168}, {"atoms": "Si2–F4", "group": "F", "length_ang": 1.65, "bond_order": 0.56, "charge": -0.6, "hydrogen_bonds_accepted": 0, "angle_from_the_leaving_atom": 70}, {"atoms": "Si2–F7", "group": "F", "length_ang": 1.645, "bond_order": 0.56, "charge": -0.61, "hydrogen_bonds_accepted": 0, "angle_from_the_leaving_atom": 94}, {"atoms": "Si2–O10", "group": "OH₂", "length_ang": 1.85, "bond_order": 0.43, "charge": -0.68, "hydrogen_bonds_accepted": 0, "angle_from_the_leaving_atom": 86}], "other_changing_bonds": [{"atoms": "Si5–H18", "length_ang": 2.051, "bond_order": 0.29}, {"atoms": "O8–H18", "length_ang": 1.088, "bond_order": 0.56}]}, {"point": "the products' complex", "molecules": "SiHOF₄⁻ + SiH₅P + H₃O⁺ + H₂O", "free_energy_at_25_C_kJ_per_mol": {"ωB97M-V": -97.5, "PBE0-D3(BJ)": -81.0, "r²SCAN-D4": -98.5, "LC-ωPBE-D3(BJ)": -89.3, "CCSD(T)": -91.9, "ωB97M-V in C-PCM": -88.5}, "energy_without_thermal_terms_by_ωB97M-V_kJ_per_mol": -154.7, "centre": "Si2", "centre's_charge": 2.06, "centre's_neighbours": [{"atoms": "Si2–Si5", "group": "SiH₃(P), which leaves", "length_ang": 4.428, "bond_order": 0, "charge": 0.57}, {"atoms": "Si2–F1", "group": "F", "length_ang": 1.63, "bond_order": 0.6, "charge": -0.6, "hydrogen_bonds_accepted": 0}, {"atoms": "Si2–F3", "group": "F", "length_ang": 1.697, "bond_order": 0.5, "charge": -0.62, "hydrogen_bonds_accepted": 1}, {"atoms": "Si2–F4", "group": "F", "length_ang": 1.685, "bond_order": 0.53, "charge": -0.64, "hydrogen_bonds_accepted": 0}, {"atoms": "Si2–F7", "group": "F", "length_ang": 1.631, "bond_order": 0.6, "charge": -0.6, "hydrogen_bonds_accepted": 0}, {"atoms": "Si2–O9", "group": "OH", "length_ang": 1.677, "bond_order": 0.66, "charge": -0.85, "hydrogen_bonds_accepted": 1}], "imaginary_modes_counted_as_real_per_cm": ["14i"]}], "barrier": {"at_25_C_kJ_per_mol": {"ωB97M-V": 104.8, "PBE0-D3(BJ)": 111.3, "r²SCAN-D4": 93.1, "LC-ωPBE-D3(BJ)": 120.1, "CCSD(T)": 119.8, "ωB97M-V in C-PCM": 124.9}, "range_over_the_methods_kJ_per_mol": 31.8, "that_range_as_percent_of_ωB97M-V's_barrier": 30, "by_ωB97M-V_it_runs": "from the separate reactants to saddle 2", "its_parts_by_ωB97M-V_kJ_per_mol": {"energy_in_a_vacuum": 189.7, "the_continuum": -148.3, "zero_point_energy": 7.3, "thermal_enthalpy": -3.3, "minus_T_times_entropy": 59.5}, "the_same_rise_by_the_structures'_B3LYP-D4_kJ_per_mol": 131.5}, "rates": [{"celsius": 25, "barrier_by_ωB97M-V_kJ_per_mol": 104.8, "log10_of_the_rate_per_second_with_1_mol_per_L_of_etchant": {"ωB97M-V": -5.6, "PBE0-D3(BJ)": -6.7, "r²SCAN-D4": -3.5, "LC-ωPBE-D3(BJ)": -8.3, "CCSD(T)": -8.2, "ωB97M-V in C-PCM": -9.1}, "log10_of_the_dilute_rate_constant_from_the_separate_reactants_by_ωB97M-V_L_per_mol_s": -5.6}, {"celsius": 80, "barrier_by_ωB97M-V_kJ_per_mol": 115.9, "log10_of_the_rate_per_second_with_1_mol_per_L_of_etchant": {"ωB97M-V": -4.3, "PBE0-D3(BJ)": -5.2, "r²SCAN-D4": -2.5, "LC-ωPBE-D3(BJ)": -6.5, "CCSD(T)": -6.5, "ωB97M-V in C-PCM": -7.2}}], "another_path": {"mechanism": "associative: the centre takes a new group, and the bond breaks afterwards", "points": ["the reactants' complex", {"point": "saddle 3", "what": "Between the two ends of its descents, Si2–F7 forms, H15 moves from F7 to O8 and H17 moves from O8 to O9.", "unstable_mode_per_cm": "85i", "that_mode_mostly_changes": ["F7–H15", "Si2–F7", "O8–H15", "O9–H17"], "free_energy_at_25_C_kJ_per_mol": {"ωB97M-V": 28.3, "PBE0-D3(BJ)": 31.2, "r²SCAN-D4": 23.4, "LC-ωPBE-D3(BJ)": 29.6, "CCSD(T)": 38.1, "ωB97M-V in C-PCM": 35.9}, "energy_without_thermal_terms_by_ωB97M-V_kJ_per_mol": -21.7, "note": "By ωB97M-V, with the thermal terms, it lies under a neighbouring minimum, and so is no barrier from that side.", "centre": "Si2", "centre's_charge": 1.67, "centre's_neighbours": [{"atoms": "Si2–Si5", "group": "SiH₂(P), which leaves", "length_ang": 2.329, "bond_order": 0.92, "charge": 0.33}, {"atoms": "Si2–F1", "group": "F", "length_ang": 1.623, "bond_order": 0.61, "charge": -0.59, "hydrogen_bonds_accepted": 0, "angle_from_the_leaving_atom": 107}, {"atoms": "Si2–F3", "group": "F", "length_ang": 1.607, "bond_order": 0.64, "charge": -0.58, "hydrogen_bonds_accepted": 0, "angle_from_the_leaving_atom": 118}, {"atoms": "Si2–F4", "group": "F", "length_ang": 1.606, "bond_order": 0.64, "charge": -0.58, "hydrogen_bonds_accepted": 0, "angle_from_the_leaving_atom": 119}, {"atoms": "Si2–F7", "group": "F", "length_ang": 2.525, "bond_order": 0.1, "charge": -0.58, "hydrogen_bonds_accepted": 2, "angle_from_the_leaving_atom": 75}], "other_changing_bonds": [{"atoms": "F7–H15", "length_ang": 1.162, "bond_order": 0.39}, {"atoms": "O8–H15", "length_ang": 1.188, "bond_order": 0.44}, {"atoms": "O9–H17", "length_ang": 1.591, "bond_order": 0.16}]}, {"point": "intermediate 2", "what": "an adduct", "molecules": "Si₂H₄PF₄⁻ + H₃O⁺ + 2 H₂O", "free_energy_at_25_C_kJ_per_mol": {"ωB97M-V": 11.0, "PBE0-D3(BJ)": 8.5, "r²SCAN-D4": 4.7, "LC-ωPBE-D3(BJ)": 8.2, "CCSD(T)": 20.0, "ωB97M-V in C-PCM": 23.2}, "energy_without_thermal_terms_by_ωB97M-V_kJ_per_mol": -52.5, "centre": "Si2", "centre's_charge": 1.7, "centre's_neighbours": [{"atoms": "Si2–Si5", "group": "SiH₂(P), which leaves", "length_ang": 2.347, "bond_order": 0.88, "charge": 0.28}, {"atoms": "Si2–F1", "group": "F", "length_ang": 1.639, "bond_order": 0.6, "charge": -0.6, "hydrogen_bonds_accepted": 0, "angle_from_the_leaving_atom": 125}, {"atoms": "Si2–F3", "group": "F", "length_ang": 1.656, "bond_order": 0.57, "charge": -0.58, "hydrogen_bonds_accepted": 1, "angle_from_the_leaving_atom": 122}, {"atoms": "Si2–F4", "group": "F", "length_ang": 1.702, "bond_order": 0.51, "charge": -0.65, "hydrogen_bonds_accepted": 0, "angle_from_the_leaving_atom": 91}, {"atoms": "Si2–F7", "group": "F", "length_ang": 1.737, "bond_order": 0.46, "charge": -0.62, "hydrogen_bonds_accepted": 1, "angle_from_the_leaving_atom": 91}]}, {"point": "saddle 4", "what": "Between the two ends of its descents, Si2–O9 forms, Si2–Si5 breaks and H19 moves from O9 to Si5.", "unstable_mode_per_cm": "163i", "that_mode_mostly_changes": ["Si5–H19", "Si2–Si5"], "free_energy_at_25_C_kJ_per_mol": {"ωB97M-V": 109.1, "PBE0-D3(BJ)": 110.5, "r²SCAN-D4": 96.9, "LC-ωPBE-D3(BJ)": 121.3, "CCSD(T)": 124.1, "ωB97M-V in C-PCM": 123.9}, "energy_without_thermal_terms_by_ωB97M-V_kJ_per_mol": 49.6, "centre": "Si2", "centre's_charge": 2.02, "centre's_neighbours": [{"atoms": "Si2–Si5", "group": "SiH₂(P), which leaves", "length_ang": 3.291, "bond_order": 0.15, "charge": -0.11}, {"atoms": "Si2–F1", "group": "F", "length_ang": 1.64, "bond_order": 0.59, "charge": -0.6, "hydrogen_bonds_accepted": 0, "angle_from_the_leaving_atom": 91}, {"atoms": "Si2–F3", "group": "F", "length_ang": 1.615, "bond_order": 0.61, "charge": -0.6, "hydrogen_bonds_accepted": 0, "angle_from_the_leaving_atom": 167}, {"atoms": "Si2–F4", "group": "F", "length_ang": 1.638, "bond_order": 0.58, "charge": -0.6, "hydrogen_bonds_accepted": 0, "angle_from_the_leaving_atom": 79}, {"atoms": "Si2–F7", "group": "F", "length_ang": 1.666, "bond_order": 0.54, "charge": -0.58, "hydrogen_bonds_accepted": 1, "angle_from_the_leaving_atom": 80}, {"atoms": "Si2–O9", "group": "OH₂", "length_ang": 1.856, "bond_order": 0.43, "charge": -0.69, "hydrogen_bonds_accepted": 0, "angle_from_the_leaving_atom": 70}], "other_changing_bonds": [{"atoms": "Si5–H19", "length_ang": 2.2, "bond_order": 0.21}, {"atoms": "O9–H19", "length_ang": 1.045, "bond_order": 0.62}]}, "the products' complex"], "barrier_at_25_C_kJ_per_mol": {"ωB97M-V": 109.1, "PBE0-D3(BJ)": 110.5, "r²SCAN-D4": 96.9, "LC-ωPBE-D3(BJ)": 121.3, "CCSD(T)": 124.1, "ωB97M-V in C-PCM": 123.9}}, "net_reaction": {"about": "That bond's reaction with the neutral reagent, between separate molecules in the continuum with no explicit water, each at 1 mol/L but for water, which is pure. Against eight measured equilibria, ωB97M-V's net reactions are 28 kJ/mol (109%) too favourable for the four in which HF replaces a borate's OH, and 6 (47%) off on average for the rest. Against the NBS tables (Wagman et al., J. Phys. Chem. Ref. Data 11, Suppl. 2, 1982), ωB97M-V in SMD hydrates a lone HF 14 kJ/mol (43%) too weakly, and a water 4 kJ/mol (16%) too strongly, which by itself makes the side with HF too high.", "smiles": "F + F[Si](F)(F)[SiH2]P >> F[Si](F)(F)F + [SiH3]P", "free_energy_at_25_C_kJ_per_mol": {"ωB97M-V": -130.0, "PBE0-D3(BJ)": -111.3, "r²SCAN-D4": -130.8, "LC-ωPBE-D3(BJ)": -114.5, "CCSD(T)": -132.4, "ωB97M-V in C-PCM": -132.8}, "energy_without_thermal_terms_by_ωB97M-V_kJ_per_mol": -120.9}, "other_saddles_or_held_points": {"about": "These are the structures' own B3LYP-D4 energies, with no thermal terms, above the reactants' complex. None is on the paths above.", "list": [{"between": ["intermediate 1", "an adduct"], "is_a_saddle": true, "energy_kJ_per_mol": 30.1, "changing_bonds_ang": ["Si–F 2.24", "F–H 1.13", "O–H 1.22"]}, {"between": ["intermediate 1", "an adduct"], "is_a_saddle": true, "energy_kJ_per_mol": 35.8, "changing_bonds_ang": ["Si–F 2.21", "F–H 1.09", "O–H 1.28", "O–H 1.02", "O–H 1.55"]}, {"between": ["intermediate 2", "an adduct"], "is_a_saddle": true, "energy_kJ_per_mol": 58.7, "changing_bonds_ang": ["Si–F 2.16", "F–H 1.15", "O–H 1.20"]}, {"between": ["intermediate 2", "an intermediate with the bond broken and a new group on the centre"], "is_a_saddle": true, "energy_kJ_per_mol": 105.8, "changing_bonds_ang": ["Si–Si 3.48"]}]}, "starts_in_the_search": 8431, "series": ["SiF₃ bound to a substituted Si, in which what changes is the group that leaves", "SiF₃–SiH₂PH₂ with each etchant"], "structures_ang": {"the separate cluster": ["F 1.701 1.637 0.075", "Si 0.155 1.403 0.437", "F -0.658 2.142 -0.732", "F -0.099 2.301 1.743", "Si -0.391 -0.852 0.641", "P 0.024 -1.942 -1.301", "H 0.437 -1.407 1.738", "H -1.831 -0.932 0.984", "H 1.312 -1.366 -1.476", "H -0.649 -0.984 -2.107"], "the reactants' complex": ["F 0.019 1.674 -2.122", "Si -0.265 1.901 -0.557", "F -1.448 0.901 -0.131", "F -1.053 3.318 -0.575", "Si 1.532 2.134 0.902", "P 1.057 1.243 2.931", "F -1.989 -3.033 -0.910", "O -0.812 -1.602 -2.467", "O 0.813 -0.515 -0.608", "O -0.233 -2.311 1.138", "H 2.742 1.511 0.321", "H 1.766 3.589 1.086", "H -0.175 1.942 3.061", "H 0.470 0.057 2.419", "H -1.384 -0.909 -2.835", "H -0.943 -2.634 0.546", "H -1.531 -2.427 -1.592", "H -0.695 -1.908 1.889", "H 1.762 -0.666 -0.732", "H -0.159 -1.132 -1.881", "H 0.526 -1.134 0.115"], "saddle 1": ["F -2.365 0.753 -1.180", "Si -1.043 -0.143 -0.680", "F -1.467 -1.569 -1.398", "F -0.101 0.424 -1.910", "Si -1.832 -0.377 1.523", "P -3.337 -2.062 1.829", "F -0.244 1.726 0.268", "O 1.920 2.384 -0.382", "O 0.702 -0.970 -0.102", "O 2.924 0.042 -1.214", "H -0.723 -0.652 2.484", "H -2.515 0.861 1.983", "H -2.576 -3.051 1.148", "H -4.134 -1.732 0.698", "H 0.783 2.043 -0.025", "H 2.999 -0.050 -2.179", "H 2.420 2.731 0.375", "H 3.769 -0.275 -0.855", "H 1.536 -0.641 -0.544", "H 2.398 1.565 -0.691", "H 0.887 -1.004 0.852"], "intermediate 1": ["F -2.051 0.074 -2.344", "Si -1.211 0.593 -0.970", "F -0.762 1.068 0.594", "F -1.417 2.214 -1.422", "Si 0.969 0.359 -1.861", "P 2.496 0.819 -0.227", "F -1.272 -1.061 -0.378", "O 1.876 -1.233 2.281", "O -3.075 0.707 -0.189", "O -0.465 -1.910 1.862", "H 1.247 1.221 -3.050", "H 1.310 -1.032 -2.284", "H 3.673 0.978 -1.003", "H 2.213 2.201 -0.083", "H 0.557 -1.611 2.039", "H -0.785 -1.530 0.980", "H 2.172 -0.607 1.573", "H -1.025 -1.536 2.567", "H -3.763 0.932 -0.839", "H 2.473 -1.997 2.221", "H -3.159 1.354 0.533"], "saddle 2": ["F -1.879 0.741 -2.342", "Si -2.019 0.214 -0.788", "F -3.564 -0.308 -0.839", "F -2.306 1.735 -0.215", "Si 0.646 1.781 -0.541", "P 2.955 2.063 -0.706", "F -1.277 -1.215 -1.128", "O 1.359 -1.228 -0.307", "O -0.136 -2.223 1.562", "O -1.777 -0.248 0.987", "H 0.224 2.759 -1.603", "H 0.414 2.573 0.720", "H 3.319 1.077 0.255", "H 3.157 1.192 -1.814", "H 2.273 -1.073 -0.002", "H 0.854 -1.689 0.446", "H -0.488 -3.116 1.402", "H 0.900 -0.252 -0.447", "H 0.232 -2.235 2.462", "H -1.179 -1.014 1.253", "H -1.708 0.465 1.645"], "the products' complex": ["F 0.417 1.278 -2.691", "Si -1.030 0.792 -2.118", "F -0.830 1.824 -0.785", "F -1.219 -0.236 -3.440", "Si 2.580 -0.966 -0.252", "P 1.780 -1.377 1.831", "F -2.329 1.661 -2.587", "O -1.612 1.941 1.821", "O -1.190 -0.496 -1.057", "O -1.349 -0.548 1.484", "H 1.806 -1.794 -1.207", "H 4.025 -1.277 -0.383", "H 2.321 -2.677 1.989", "H 2.787 -0.686 2.552", "H 2.355 0.470 -0.537", "H -1.485 0.453 1.738", "H -2.525 2.230 1.982", "H -0.445 -0.820 1.799", "H -1.331 -1.361 -1.473", "H -1.431 2.144 0.879", "H -1.296 -0.554 0.454"], "saddle 3": ["F 2.524 -3.274 0.761", "Si 1.187 -2.362 0.639", "F 1.197 -1.622 2.065", "F 0.044 -3.489 0.674", "Si 1.411 -1.049 -1.271", "P 1.606 1.124 -0.647", "F -0.919 -0.972 0.552", "O -0.956 0.840 2.048", "O -2.083 2.550 0.449", "O -2.312 0.472 -1.312", "H 0.215 -1.236 -2.124", "H 2.606 -1.550 -1.999", "H 2.846 0.921 0.020", "H 2.210 1.515 -1.874", "H -0.910 -0.094 1.315", "H -0.046 1.107 2.262", "H -1.357 1.594 1.492", "H -2.182 1.906 -0.299", "H -1.475 3.232 0.122", "H -1.809 -0.153 -0.745", "H -1.794 0.541 -2.128"], "intermediate 2": ["F 3.158 -1.078 1.582", "Si 1.854 -0.215 1.091", "F 0.560 -0.395 2.109", "F 2.368 1.128 2.000", "Si 1.757 1.106 -0.847", "P -0.287 2.115 -0.841", "F 1.298 -1.607 0.213", "O -2.171 -0.859 1.841", "O -0.691 -2.136 -1.525", "O -2.324 -0.421 -0.654", "H 1.804 0.310 -2.101", "H 2.846 2.117 -0.888", "H -0.045 3.099 -1.832", "H -0.075 2.953 0.282", "H 0.090 -1.986 -0.946", "H -2.661 -0.223 2.386", "H -1.226 -0.701 2.040", "H -1.676 -1.134 -1.064", "H -0.388 -1.950 -2.427", "H -1.875 0.456 -0.793", "H -2.315 -0.580 0.374"], "saddle 4": ["F 0.000 1.027 -1.409", "Si -0.478 1.946 -0.138", "F -0.038 3.434 -0.586", "F -2.036 1.913 -0.644", "Si -1.607 -0.728 1.413", "P -1.159 -1.947 -0.498", "F 0.892 1.505 0.700", "O 2.895 -0.197 -0.145", "O -1.190 2.406 1.512", "O 1.788 -1.988 -1.469", "H -2.987 -1.227 1.775", "H -0.762 -1.547 2.359", "H -1.871 -3.164 -0.346", "H -2.046 -1.348 -1.424", "H 1.798 -1.757 -2.417", "H 0.796 -2.016 -1.176", "H 2.218 0.454 0.136", "H 2.271 -1.202 -0.927", "H -1.483 1.438 1.774", "H 3.538 0.303 -0.673", "H -0.541 2.695 2.184"]}, "run_times": ["search by a learned potential (OrbMol-v2) plus a model of solvation, 2 runs (11 to 21 atoms): 238 to 1,336 s each on 16 vCPUs (AMD EPYC, Intel Xeon).", "convergence of saddles, with the descents to their ends, by B3LYP-D4 in C-PCM water, in PySCF, 8 runs (21 atoms): 428 to 1,854 s each on 8 vCPUs (AMD EPYC, Intel Xeon).", "relaxation of the lowest candidates by B3LYP-D4 in C-PCM water, in PySCF, 5 runs (21 atoms): 239 to 475 s each on 8 vCPUs (AMD EPYC, Intel Xeon).", "vibrations by B3LYP-D4 in C-PCM water, in PySCF, 8 runs (21 atoms): 386 to 503 s each on 16 vCPUs (AMD EPYC, Intel Xeon).", "def2-TZVPD single points in PySCF, in four functionals in SMD water, and in ωB97M-V also in C-PCM and a vacuum, 16 runs (2 to 21 atoms): 11 to 762 s each on 4 vCPUs (AMD EPYC, Intel Xeon).", "search by a learned potential (OrbMol-v2) plus a model of solvation, 4 runs (2 to 10 atoms): 11 to 28 s each on 4 vCPUs (AMD EPYC, Intel Xeon).", "relaxation of the lowest candidates by B3LYP-D4 in C-PCM water, in PySCF, 5 runs (2 to 11 atoms): 12 to 117 s each on 4 vCPUs (AMD EPYC, Intel Xeon).", "vibrations by B3LYP-D4 in C-PCM water, in PySCF, 5 runs (2 to 11 atoms): 7 to 154 s each on 4 vCPUs (AMD EPYC)."]}